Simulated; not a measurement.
{"conductor": "TaN (WC type)", "space_group": "P-6m2 (187)", "shape": "a free-standing (0001) film with both faces ending in Ta", "atoms_in_the_bare_cut's_repeat": "Ta3N2", "cover_on_the_upper_face": "Cl", "nominal_thickness_nm_at_r²SCAN's_lattice": 0.72, "series": ["The (0001) films of TaN (WC type) with both faces ending in Ta, with Cl on the upper face", "Covers on the 0.72 nm (0001) film of TaN (WC type) with both faces ending in Ta"], "about": "The ballistic conductance counts the channels that are open along the current, with the atoms at rest. It's the most that this perfect periodic structure could pass, with ideal contacts, and isn't a resistivity: a real line conducts far less once it's longer than a mean free path, and roughness can scatter its surface's states most.", "method": "Plane-wave PAW DFT in VASP, in r²SCAN, PBEsol, RPBE and PBEsol+SOC, at 450 eV, with the datasets N, Cl and Ta_pv, about 13 Å of vacuum and no dipole correction. The structure is r²SCAN's, and in PBEsol and RPBE it's scaled evenly to that method's own bulk volume, without being relaxed again. PBEsol+SOC adds spin–orbit coupling to PBEsol's converged potential, without further self-consistency. The self-consistent run, which gives the work function, has a Gaussian smearing of 0.06 eV, and k-points that span 60 Å or more. In its fixed potential we took the bands and their slopes at 780 k-points in r²SCAN, on a mesh that is 2 times as fine near the Fermi level. Our own script then continued each level linearly across its cell of that mesh, found the chemical potential at 300 K, and averaged the number of open channels over the electrons' energies. The bulk's values are calculated likewise, along the same direction. The nominal thickness is that of a layer that holds the conductor's atoms at the bulk's mean volume for an atom. The adsorption energy is over the bare film and half of a molecule of Cl2, at 0 K and with no zero-point energy, so a negative one binds. 1 fΩ m² is 10⁻¹⁵ Ω m², and one quantum is 77.5 µS.", "structure_found_by": "It's a flat cut through the crystal. It keeps r²SCAN's bulk lattice along its plane, in the shortest repeat. PBEsol relaxed all its atoms, both as cut and from a shaken start with no symmetry. The shaken one ended no lower, to within 4 meV, so r²SCAN then relaxed the other. Longer repeats and other packings weren't searched, so it needn't be the lowest form, and a real film might reconstruct or break up. One Cl atom in each 2 of those repeats was then set on the upper face at 6 places in turn, and the whole film was shaken and relaxed in PBEsol. Those ended up to 0.29 eV apart, and r²SCAN relaxed the lowest, in any symmetry that it nearly had and that cost it no energy. It did the same for the next that was over 0.02 eV higher, and this is the lower of the two. Other coverages, other orders and starts beneath the face weren't tried. The cover has one atom in every 2 repeats of the bare film, or 6.7 per nm². It's perfectly ordered, so it changes the bands but scatters nothing. Its atoms lie 2.9 Å apart, in rows that are 5.1 Å apart and run at 60° to [11-20] and 30° to [1-100]. r²SCAN's relaxation has 0.1 eV of smearing, and k-points that span 40 Å or more. With those it also tried a start with parallel moments and one with mixed signs. Moments lowered it, but were all under 0.1 μB once it had relaxed again, so the final runs start with no spin. r²SCAN was also searched again with its final run's settings, from parallel and mixed moments, and the lowest settled state is taken if it's over 3 meV lower, in that method alone and with no further relaxation. Another magnetic order may be lower still. The bare film, with which it's compared, is magnetic.", "tests": "Our sums gave free electrons' exact conductance within 1% in one, two and three dimensions, but they can miscount at a node or a small gap, usually upwards, unless the mesh there is very fine. Several metals' bulk conductances are within about 1% of those that a second code, our DFT code, gave by another method, and CoSi's and CuAl2's within 3%. A finer mesh moved most tested bulks' by at most about 1%. In seven films, of Cu, Ru, Mo, NiAl, MoP, CoSi and NbAs, a cutoff of 600 eV, 5 Å more vacuum, denser k-points or a finer mesh for the bands moved r²SCAN's conductance by at most 1.1%, its excess energy by 0.4% and its work function by 0.03 eV (0.7%). ", "lab_check": "The conductance hasn't been checked against measurements. The work functions missed our check, on 24 clean faces of ten elements, in films of 1.5 nm or more, against Derry, Kern and Worth's recommended values (as arXiv:1902.07811 quotes them). On average r²SCAN's were 0.28 eV (5.9%) off, PBEsol's 0.20 eV (4.2%) and RPBE's 0.41 eV (8.7%), mostly too low, where our mark was 5%. Their changes between faces were 38 to 43% off, against a mark of 35%, though about 89% had the right sign.", "doubts": ["Some of these results are doubtful; see the notes after them."], "results": {"r²SCAN": {"ballistic_conductance_along": {"[11-20]": {"in_quanta_of_2e2_over_h_per_nm_of_width": 4.14, "per_area_of_the_cross_section_per_fOhm_m2": 0.444, "the_bulk's_per_fOhm_m2": 0.0358, "over_the_bulk's": 12.4, "over_the_bare_film's": 0.678, "quanta_with_the_chemical_potential_shifted_by_eV": {"-0.2": 5.74, "-0.1": 4.94, "+0.1": 2.92, "+0.2": 2.33}, "percent_in_the_up_spin": 30, "conductivity_over_the_bulk's_if_all_states_had_one_lifetime": 10.5}, "[1-100]": {"in_quanta_of_2e2_over_h_per_nm_of_width": 4.06, "per_area_of_the_cross_section_per_fOhm_m2": 0.436, "the_bulk's_per_fOhm_m2": 0.0358, "over_the_bulk's": 12.2, "over_the_bare_film's": 0.684, "quanta_with_the_chemical_potential_shifted_by_eV": {"-0.2": 5.75, "-0.1": 4.88, "+0.1": 2.88, "+0.2": 2.31}, "percent_in_the_up_spin": 30, "conductivity_over_the_bulk's_if_all_states_had_one_lifetime": 10.4}}, "density_of_states_at_the_chemical_potential_per_eV_and_atom_of_the_conductor": 0.365, "the_bulk's_density_of_states": 0.0277, "mean_of_the_two_faces'_work_functions_eV": 4.68, "adsorption_energy_eV_per_atom": -3.5, "moments_in_the_atoms'_spheres_muB": {"least": 0.0, "most": 0.16, "sum": 0.32}, "another_state_of_the_spins": {"from": "the relaxation's own state, so the values above are from larger starting moments", "the_cell's_energy_over_the_state_above_eV": 0.004, "moments_muB": "none", "conductance_per_area_per_fOhm_m2": {"[11-20]": 0.498, "[1-100]": 0.495}}}, "PBEsol": {"lengths_scaled_by": 0.9952, "ballistic_conductance_along": {"[11-20]": {"in_quanta_of_2e2_over_h_per_nm_of_width": 4.58, "per_area_of_the_cross_section_per_fOhm_m2": 0.494, "the_bulk's_per_fOhm_m2": 0.0464, "over_the_bulk's": 10.6, "over_the_bare_film's": 0.556, "quanta_with_the_chemical_potential_shifted_by_eV": {"-0.2": 6.56, "-0.1": 5.68, "+0.1": 3.51, "+0.2": 2.78}, "conductivity_over_the_bulk's_if_all_states_had_one_lifetime": 9.11}, "[1-100]": {"in_quanta_of_2e2_over_h_per_nm_of_width": 4.56, "per_area_of_the_cross_section_per_fOhm_m2": 0.492, "the_bulk's_per_fOhm_m2": 0.0464, "over_the_bulk's": 10.6, "over_the_bare_film's": 0.557, "quanta_with_the_chemical_potential_shifted_by_eV": {"-0.2": 6.39, "-0.1": 5.61, "+0.1": 3.51, "+0.2": 2.77}, "conductivity_over_the_bulk's_if_all_states_had_one_lifetime": 9.03}}, "density_of_states_at_the_chemical_potential_per_eV_and_atom_of_the_conductor": 0.364, "the_bulk's_density_of_states": 0.0345, "mean_of_the_two_faces'_work_functions_eV": 4.64, "adsorption_energy_eV_per_atom": -3.4}, "RPBE": {"lengths_scaled_by": 1.0087, "ballistic_conductance_along": {"[11-20]": {"in_quanta_of_2e2_over_h_per_nm_of_width": 4.59, "per_area_of_the_cross_section_per_fOhm_m2": 0.488, "the_bulk's_per_fOhm_m2": 0.0413, "over_the_bulk's": 11.8, "over_the_bare_film's": 0.56, "quanta_with_the_chemical_potential_shifted_by_eV": {"-0.2": 6.72, "-0.1": 5.78, "+0.1": 3.46, "+0.2": 2.62}, "conductivity_over_the_bulk's_if_all_states_had_one_lifetime": 9.66}, "[1-100]": {"in_quanta_of_2e2_over_h_per_nm_of_width": 4.57, "per_area_of_the_cross_section_per_fOhm_m2": 0.487, "the_bulk's_per_fOhm_m2": 0.0413, "over_the_bulk's": 11.8, "over_the_bare_film's": 0.561, "quanta_with_the_chemical_potential_shifted_by_eV": {"-0.2": 6.62, "-0.1": 5.72, "+0.1": 3.46, "+0.2": 2.62}, "conductivity_over_the_bulk's_if_all_states_had_one_lifetime": 9.57}}, "density_of_states_at_the_chemical_potential_per_eV_and_atom_of_the_conductor": 0.404, "the_bulk's_density_of_states": 0.034, "mean_of_the_two_faces'_work_functions_eV": 4.49, "adsorption_energy_eV_per_atom": -2.86}, "PBEsol+SOC": {"lengths_scaled_by": 0.9952, "ballistic_conductance_along": {"[11-20]": {"in_quanta_of_2e2_over_h_per_nm_of_width": 4.32, "per_area_of_the_cross_section_per_fOhm_m2": 0.467, "the_bulk's_per_fOhm_m2": 0.019, "over_the_bulk's": 24.6, "over_the_bare_film's": 0.53, "quanta_with_the_chemical_potential_shifted_by_eV": {"-0.2": 6.1, "-0.1": 5.38, "+0.1": 3.26, "+0.2": 2.63}, "conductivity_over_the_bulk's_if_all_states_had_one_lifetime": 21.6}, "[1-100]": {"in_quanta_of_2e2_over_h_per_nm_of_width": 4.27, "per_area_of_the_cross_section_per_fOhm_m2": 0.461, "the_bulk's_per_fOhm_m2": 0.019, "over_the_bulk's": 24.3, "over_the_bare_film's": 0.53, "quanta_with_the_chemical_potential_shifted_by_eV": {"-0.2": 6.01, "-0.1": 5.29, "+0.1": 3.23, "+0.2": 2.62}, "conductivity_over_the_bulk's_if_all_states_had_one_lifetime": 21.4}}, "density_of_states_at_the_chemical_potential_per_eV_and_atom_of_the_conductor": 0.373, "the_bulk's_density_of_states": 0.0251}}, "agreement_on_the_conductance_per_area": {"[11-20]": {"range_across_methods_as_percent_of_their_mean": 10, "it_is": "above the bulk's in every method"}, "[1-100]": {"range_across_methods_as_percent_of_their_mean": 12, "it_is": "above the bulk's in every method"}}, "inside_the_film": {"about": "In r²SCAN. The shares of the conductance along [11-20] weigh each state by its projections on the atoms' spheres, which favour d orbitals.", "layers": 5, "spacings_of_the_top_layers_in_the_bulk_and_here_A": [[1.443, 1.437], [1.443, 1.451], [1.443, 1.413]], "the_cover": {"atoms_per_nm2": 6.7, "height_over_the_conductor's_highest_atom_A": 1.8, "bonds_within_1.25_times_its_shortest_A": {"Ta": [2.5, 2.5, 2.5]}, "percent_of_the_conductance": 0.5}, "percent_of_the_conductance_by_layer_from_the_top": [["Ta2", 13.2], ["N2", 1.1], ["Ta2", 7.8], ["N2", 3.0], ["Ta2", 74.4]]}, "structure_in_r²SCAN": {"repeat_A": [[4.4058, 2.5437, 0.0], [-1.4686, 2.5437, 0.0]], "currents'_directions": {"[11-20]": [1.0, 0.0, 0.0], "[1-100]": [0.0, -1.0, 0.0]}, "atoms_A": [["Ta", 0.038, 0.022, 7.503], ["N", 2.975, 1.717, 8.983], ["Ta", 0.038, 0.022, 10.39], ["N", 2.976, 1.718, 11.861], ["Ta", 0.07, 0.04, 13.266], ["Ta", 1.506, 2.565, 7.506], ["N", 4.445, 4.262, 8.976], ["Ta", 1.507, 2.565, 10.396], ["N", 4.442, 4.26, 11.826], ["Ta", 1.457, 2.537, 13.294], ["Cl", 2.995, 1.729, 15.091]]}, "notes_on_the_results": {"doubts": ["It has moments in r²SCAN, unlike the bulk in these runs. r²SCAN tends to overestimate a metal's moments, so they may be too large or spurious.", "Only r²SCAN's values are of a state with spin, as the other methods' final runs have none, which is part of their spread.", "In r²SCAN its moments gain under 5 meV, and weren't checked on denser k-points, so the state with no spin may be as low.", "Cl atoms this close in their rows probably repel one another, so they bind more weakly than in a sparser cover, and their overlap may be much of the change in conductance.", "In r²SCAN two starts ended in different states of the spins. ", "Of the bare film. The methods differ by over half on the largest moment, which is part of their spread."]}, "run_times": ["r²SCAN relaxation of a bulk crystal, in VASP, 4 runs (1 to 2 atoms): 11 to 44 s each on 16 vCPUs (AMD EPYC, Intel Xeon).", "r²SCAN bands of a bulk crystal, in VASP (2 atoms): 494 s on 16 vCPUs (AMD EPYC).", "PBEsol relaxation of a bulk crystal, in VASP, 4 runs (1 to 2 atoms): 5 to 15 s each on 16 vCPUs (AMD EPYC, Intel Xeon).", "PBEsol bands of a bulk crystal, in VASP (2 atoms): 133 s on 16 vCPUs (Intel Xeon).", "RPBE relaxation of a bulk crystal, in VASP, 4 runs (1 to 2 atoms): 8 to 30 s each on 16 vCPUs (AMD EPYC).", "RPBE bands of a bulk crystal, in VASP (2 atoms): 160 s on 16 vCPUs (AMD EPYC).", "PBEsol bands with spin–orbit coupling of a bulk crystal, in VASP (2 atoms): 772 s on 16 vCPUs (AMD EPYC).", "PBEsol relaxation of a film, in VASP, 10 runs (5 to 11 atoms): 36 to 659 s each on 16 vCPUs (AMD EPYC, Intel Xeon).", "r²SCAN relaxation of a film, in VASP, 6 runs (5 to 11 atoms): 73 to 628 s each on 16 vCPUs (AMD EPYC, Intel Xeon).", "r²SCAN single point of a film, in VASP, 15 runs (5 to 11 atoms): 110 to 1,818 s each on 16 vCPUs (AMD EPYC, Intel Xeon).", "r²SCAN bands of a film, in VASP, 4 runs (5 to 11 atoms): 361 to 8,681 s each on 16 vCPUs (AMD EPYC, Intel Xeon).", "r²SCAN single point of a bulk crystal, in VASP, 2 runs (1 to 2 atoms): 32 to 65 s each on 16 vCPUs (Intel Xeon).", "PBEsol bands of a film, in VASP, 2 runs (5 to 11 atoms): 162 to 1,327 s each on 16 vCPUs (AMD EPYC, Intel Xeon).", "PBEsol single point of a film, in VASP, 3 runs (5 atoms): 84 to 170 s each on 16 vCPUs (AMD EPYC, Intel Xeon).", "PBEsol single point of a bulk crystal, in VASP, 2 runs (1 to 2 atoms): 11 to 13 s each on 16 vCPUs (AMD EPYC).", "RPBE bands of a film, in VASP, 2 runs (5 to 11 atoms): 304 to 947 s each on 16 vCPUs (AMD EPYC).", "RPBE single point of a film, in VASP, 3 runs (5 atoms): 78 to 154 s each on 16 vCPUs (AMD EPYC, Intel Xeon).", "RPBE single point of a bulk crystal, in VASP, 2 runs (1 to 2 atoms): 8 to 24 s each on 16 vCPUs (AMD EPYC).", "PBEsol bands with spin–orbit coupling of a film, in VASP, 2 runs (5 to 11 atoms): 280 to 5,239 s each on 16 vCPUs (AMD EPYC).", "PBEsol relaxation of a film, in VASP, which ended unfinished (11 atoms): 992 s on 16 vCPUs (AMD EPYC).", "r²SCAN relaxation of a molecule, in VASP, 2 runs (2 atoms): 20 to 36 s each on 16 vCPUs (Intel Xeon).", "r²SCAN single point of a molecule, in VASP (2 atoms): 18 s on 16 vCPUs (AMD EPYC).", "PBEsol relaxation of a molecule, in VASP, 2 runs (2 atoms): 10 to 11 s each on 16 vCPUs (Intel Xeon).", "PBEsol single point of a molecule, in VASP (2 atoms): 6 s on 16 vCPUs (Intel Xeon).", "RPBE relaxation of a molecule, in VASP, 2 runs (2 atoms): 8 to 14 s each on 16 vCPUs (AMD EPYC).", "RPBE single point of a molecule, in VASP (2 atoms): 9 s on 16 vCPUs (AMD EPYC)."]}